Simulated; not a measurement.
{"material": "amorphous SiO₂/largely crystalline HfO₂ with an oxide layer of 75% Zr and 25% Ge", "family": "dipole layers between amorphous silica and largely crystalline hafnia", "design": {"dopant": "Zr", "codopant": "Ge", "share": 25}, "added_cations_1e14_per_cm2": {"Ge": 1.81, "Zr": 5.44}, "method": "Learned potentials made this structure. NEP89 quenched the two films, and PET-MAD relaxed them, and then, with every mass set to 25 u, melted the middle of the stack at 5000 K, held it at 3200 K for 4.5 ps, cooled it to 1400 K in 9 ps and then to 100 K, and relaxed it. r²SCAN at 500 eV (PAW, Γ point, dipole correction) then relaxed it for up to 12 steps, towards 0.12 eV/Å. Atoms tagged 0 stayed where the potentials put them, and those tagged 2 moved as one body. The undoped stacks' and crystalline oxides' values were calculated beforehand in the DFT code, with the same PAW files. A threshold shift is the vacuum step of a blank, which is the same stack with a layer of HfO₂, less this stack's.", "check_against_measurements": "This method missed its check: for six elements, differences between mean shifts were 0.32 V off, where 0.25 was allowed and predicting no change gives 0.44. That supports a large change's direction, and not its size. The other quantities are unchecked. No measured shift was compared for Ge. No measured shift was compared for Zr.", "limits": "There is no silicon channel, gate metal or fixed charge, and the layer was put at the interface by hand. The potentials have no explicit long-range electrostatics. PET-MAD's energies favour large dipoles more than r²SCAN's do, so it probably exaggerates differences between layers. The slab's free faces can set its gap. The melt's height is fixed by an assumed volume for each oxide, which the added thickness mostly repeats.", "note": "This is one small glass. Its step scatters from glass to glass by 0.6 to 1.2 V, depending on the layer, so only the mean of many is a prediction. A state's shares are as the DFT code divides it among the atoms, and another division would give other shares.", "zero_of_the_shifts": "The blank only adds HfO₂ to HfO₂, which should shift nothing, yet its vacuum step lies 0.26 ± 0.05 V from that of the stack with no layer, for an unknown cause. So the zero of these shifts is unsure by about that much, and those from the blank were mostly more negative than the measured ones. This layer's mean shift is negative from the blank and positive from the stack with no layer, so the calculation doesn't show which way it moves a threshold.", "threshold_shift_of_all_cells_V": {"mean": -0.097, "standard_error": 0.07, "cells": 127, "mean_from_the_stack_with_no_layer": 0.168}, "r2SCAN": {"vacuum_step_hafnia_less_silica_eV": -1.729, "slab_gap_eV": 4.27, "highest_filled_state_shares": {"O": 0.95, "Si": 0.0, "Hf": 0.04, "Zr": 0.01, "Ge": 0.0}, "lowest_empty_state_shares": {"O": 0.39, "Si": 0.01, "Hf": 0.08, "Zr": 0.44, "Ge": 0.08}, "threshold_shift_V": 0.026, "largest_force_left_eV_per_angstrom": 0.048, "dopants": {"Ge": {"effective_coordination_number": 3.93, "oxygen_bond_angstrom": 1.755, "share_of_its_oxygens_on_Si": 0.14, "share_of_its_oxygens_on_Hf": 0.29}, "Zr": {"effective_coordination_number": 4.8, "oxygen_bond_angstrom": 2.05, "share_of_its_oxygens_on_Si": 0.32, "share_of_its_oxygens_on_Hf": 0.45}}, "Si_O_Si_bridges": 44, "oxygens_on_one_Si": 8, "O_O_bonds": 0}, "structure_from_the_learned_potentials": {"cell_angstrom": [10.5, 10.5, 29.0], "elements": "O O O O O Si Si Si Si O Si Si O O O O O O O O Si Si O O Si Si O O O O Si O O Si Si O O Si O O Si Si Si Si O Si O O O O O O Si Si O O O Si O O O O O Si O O O O O Si O O Hf O Hf Hf Hf Hf O O O O O O O O O O O Hf O O O O O O O O O O O O O O Hf Hf Hf O O O O O Hf Hf Hf O O O O O Hf Hf Hf Hf Hf Hf O Hf O Hf Hf O O O O O Hf Hf O O Hf O O O O O O O Zr O O Zr O O O Zr O O Zr Ge O Zr O Zr O O O Ge", "tags": "011010011110010011100101011000111100001111111011100001110000000000111001221111211121211221222121121212211212212121211212122122221122111121222112111111111111111111111111", "positions_angstrom": [[1.5, 6.109, 8.528], [0.116, 7.494, 13.188], [0.743, 2.454, 11.649], [9.453, 1.032, 5.201], [0.168, 10.272, 11.674], [4.208, 8.184, 6.206], [9.647, 2.476, 5.996], [9.747, 9.379, 10.65], [3.322, 5.594, 11.136], [6.791, 9.708, 13.286], [8.056, 4.744, 9.415], [3.072, 6.487, 8.395], [7.533, 4.379, 7.897], [5.578, 4.035, 15.272], [8.498, 3.562, 5.582], [2.8, 2.696, 7.52], [2.235, 1.665, 9.773], [5.642, 6.748, 16.344], [7.101, 4.759, 12.833], [9.347, 2.106, 7.559], [7.524, 4.675, 6.311], [1.58, 6.882, 13.422], [7.769, 8.031, 7.64], [3.432, 2.347, 12.002], [6.704, 9.218, 7.67], [0.022, 6.77, 8.882], [8.485, 8.786, 11.488], [3.265, 4.152, 5.436], [8.193, 6.123, 5.926], [9.105, 8.671, 5.4], [2.206, 2.705, 11.018], [4.743, 1.157, 13.806], [9.281, 0.094, 9.629], [7.523, 2.125, 11.073], [9.963, 10.041, 5.712], [0.976, 9.902, 5.193], [5.645, 8.907, 6.485], [2.952, 1.328, 8.385], [6.859, 1.159, 9.944], [9.321, 6.798, 19.917], [7.511, 8.366, 12.728], [6.304, 5.712, 11.764], [10.328, 1.258, 12.295], [4.793, 1.532, 12.25], [10.463, 8.089, 9.886], [2.338, 2.895, 5.963], [8.732, 1.571, 12.015], [3.651, 6.568, 9.89], [6.94, 5.563, 10.269], [3.351, 7.867, 7.559], [0.69, 3.065, 5.831], [9.98, 10.101, 7.335], [4.397, 5.188, 6.074], [5.532, 0.225, 9.748], [5.958, 9.278, 9.14], [2.489, 4.269, 10.664], [5.934, 4.643, 5.871], [2.359, 10.478, 5.808], [3.961, 5.355, 7.642], [3.424, 9.337, 5.386], [2.252, 0.192, 7.44], [2.692, 1.472, 5.213], [4.458, 0.77, 8.648], [8.807, 7.499, 6.533], [10.143, 7.243, 7.396], [4.354, 6.725, 5.459], [4.82, 0.257, 11.211], [9.461, 5.603, 9.362], [8.193, 3.356, 10.252], [9.003, 0.622, 8.116], [7.481, 0.161, 7.686], [2.424, 6.457, 12.135], [3.932, 4.995, 23.378], [5.082, 3.244, 23.803], [8.235, 8.543, 19.688], [5.681, 3.272, 18.496], [0.221, 6.77, 18.368], [0.274, 10.222, 18.397], [10.332, 3.254, 23.807], [4.937, 9.674, 15.974], [6.858, 5.043, 18.29], [1.58, 3.291, 20.15], [2.64, 3.252, 23.754], [0.185, 1.294, 13.873], [5.403, 4.996, 21.989], [1.711, 1.503, 18.12], [4.424, 4.811, 17.823], [5.402, 8.497, 21.987], [10.329, 10.253, 23.802], [5.576, 10.061, 18.056], [7.887, 10.251, 23.752], [7.929, 8.501, 21.795], [5.403, 1.499, 21.984], [7.209, 0.213, 16.605], [2.638, 10.249, 23.75], [9.678, 1.518, 18.375], [4.096, 6.637, 19.769], [2.682, 1.504, 21.795], [2.339, 10.266, 15.923], [2.68, 8.503, 21.79], [2.474, 7.865, 14.353], [5.079, 10.248, 23.799], [5.077, 6.746, 23.802], [0.992, 5.439, 14.101], [5.692, 6.756, 18.436], [1.268, 10.254, 22.277], [3.088, 1.417, 19.587], [7.931, 5.0, 21.797], [10.328, 6.75, 23.803], [6.853, 8.418, 18.217], [7.886, 6.754, 23.753], [4.11, 10.154, 19.672], [6.521, 3.248, 22.277], [8.19, 1.539, 19.762], [1.271, 3.254, 22.279], [1.592, 10.169, 20.051], [6.825, 6.775, 20.188], [7.932, 1.503, 21.796], [9.36, 10.248, 19.95], [7.889, 3.251, 23.754], [2.942, 4.95, 19.645], [3.93, 8.497, 23.375], [9.18, 8.501, 23.38], [8.25, 5.039, 19.741], [6.517, 6.748, 22.278], [9.184, 5.0, 23.381], [2.636, 6.753, 23.746], [3.935, 1.497, 23.378], [9.323, 3.272, 20.099], [0.261, 3.252, 18.611], [6.519, 10.249, 22.277], [0.152, 8.503, 21.99], [4.277, 8.373, 17.988], [6.747, 3.191, 20.204], [10.176, 0.273, 16.398], [2.458, 3.008, 15.406], [9.184, 1.503, 23.382], [2.942, 8.442, 19.626], [0.154, 1.506, 21.991], [2.681, 4.998, 21.793], [1.266, 6.752, 22.274], [8.149, 7.708, 14.06], [4.08, 3.253, 19.83], [0.152, 5.002, 21.988], [1.678, 4.866, 18.025], [1.739, 8.42, 17.933], [1.552, 6.716, 20.033], [0.136, 6.508, 16.322], [3.164, 8.562, 16.084], [4.753, 1.492, 18.076], [4.753, 5.236, 11.806], [1.289, 1.39, 15.547], [7.439, 2.362, 17.934], [9.689, 4.966, 18.293], [9.671, 8.516, 18.159], [8.674, 1.645, 16.445], [3.121, 5.844, 15.745], [6.191, 2.388, 12.01], [6.167, 0.244, 14.795], [4.724, 5.329, 16.077], [8.511, 4.79, 15.058], [9.56, 6.48, 14.63], [6.436, 7.274, 12.166], [1.484, 4.617, 15.885], [6.798, 10.418, 19.872], [7.458, 2.215, 14.772], [0.025, 3.018, 16.431], [7.143, 3.956, 14.406]]}, "structure_after_r2SCAN": {"cell_angstrom": [10.5, 10.5, 29.0], "elements": "O O O O O Si Si Si Si O Si Si O O O O O O O O Si Si O O Si Si O O O O Si O O Si Si O O Si O O Si Si Si Si O Si O O O O O O Si Si O O O Si O O O O O Si O O O O O Si O O Hf O Hf Hf Hf Hf O O O O O O O O O O O Hf O O O O O O O O O O O O O O Hf Hf Hf O O O O O Hf Hf Hf O O O O O Hf Hf Hf Hf Hf Hf O Hf O Hf Hf O O O O O Hf Hf O O Hf O O O O O O O Zr O O Zr O O O Zr O O Zr Ge O Zr O Zr O O O Ge", "tags": "011010011110010011100101011000111100001111111011100001110000000000111001221111211121211221222121121212211212212121211212122122221122111121222112111111111111111111111111", "positions_angstrom": [[1.5, 6.109, 8.528], [0.226, 7.542, 13.193], [0.76, 2.451, 11.659], [9.453, 1.032, 5.201], [0.178, 10.269, 11.665], [4.208, 8.184, 6.206], [9.647, 2.476, 5.996], [9.77, 9.37, 10.634], [3.371, 5.572, 11.108], [6.865, 9.686, 13.228], [8.07, 4.738, 9.406], [3.072, 6.487, 8.395], [7.533, 4.379, 7.897], [5.772, 3.955, 15.278], [8.498, 3.562, 5.582], [2.8, 2.696, 7.52], [2.242, 1.658, 9.778], [5.78, 6.702, 16.233], [7.165, 4.747, 12.8], [9.347, 2.106, 7.559], [7.524, 4.675, 6.311], [1.682, 6.89, 13.377], [7.769, 8.031, 7.64], [3.441, 2.316, 12.019], [6.704, 9.218, 7.67], [0.028, 6.771, 8.877], [8.521, 8.725, 11.449], [3.265, 4.152, 5.436], [8.193, 6.123, 5.926], [9.105, 8.671, 5.4], [2.226, 2.69, 11.025], [4.808, 1.12, 13.799], [9.286, 0.089, 9.626], [7.536, 2.118, 11.054], [9.963, 10.041, 5.712], [0.976, 9.902, 5.193], [5.645, 8.907, 6.485], [2.952, 1.328, 8.385], [6.862, 1.156, 9.932], [9.532, 6.723, 19.812], [7.551, 8.32, 12.691], [6.332, 5.69, 11.751], [10.337, 1.252, 12.288], [4.817, 1.516, 12.247], [10.502, 8.093, 9.871], [2.338, 2.895, 5.963], [8.746, 1.567, 11.997], [3.699, 6.546, 9.867], [6.955, 5.558, 10.255], [3.351, 7.867, 7.559], [0.69, 3.065, 5.831], [9.98, 10.101, 7.335], [4.397, 5.188, 6.074], [5.533, 0.221, 9.743], [5.962, 9.274, 9.139], [2.522, 4.248, 10.664], [5.934, 4.643, 5.871], [2.359, 10.478, 5.808], [3.961, 5.355, 7.642], [3.424, 9.337, 5.386], [2.252, 0.192, 7.44], [2.692, 1.472, 5.213], [4.458, 0.77, 8.648], [8.807, 7.499, 6.533], [10.143, 7.243, 7.396], [4.354, 6.725, 5.459], [4.836, 0.244, 11.212], [9.47, 5.601, 9.358], [8.209, 3.348, 10.236], [9.003, 0.622, 8.116], [7.481, 0.161, 7.686], [2.478, 6.483, 12.064], [4.162, 4.928, 23.261], [5.312, 3.177, 23.686], [8.448, 8.475, 19.573], [5.891, 3.215, 18.364], [0.422, 6.692, 18.275], [0.477, 10.152, 18.296], [10.562, 3.187, 23.69], [5.114, 9.651, 15.927], [7.052, 4.988, 18.165], [1.806, 3.217, 20.027], [2.87, 3.185, 23.636], [0.181, 1.282, 13.873], [5.633, 4.928, 21.872], [1.918, 1.446, 17.995], [4.594, 4.756, 17.731], [5.632, 8.43, 21.869], [10.559, 10.186, 23.684], [5.782, 9.993, 17.956], [8.117, 10.184, 23.635], [8.159, 8.434, 21.678], [5.633, 1.431, 21.867], [7.416, 0.158, 16.506], [2.868, 10.182, 23.632], [9.878, 1.442, 18.257], [4.313, 6.567, 19.673], [2.912, 1.437, 21.677], [2.544, 10.232, 15.813], [2.91, 8.435, 21.672], [2.613, 7.824, 14.313], [5.31, 10.18, 23.682], [5.307, 6.678, 23.684], [1.096, 5.429, 14.006], [5.892, 6.702, 18.328], [1.498, 10.186, 22.159], [3.307, 1.368, 19.463], [8.161, 4.932, 21.68], [10.558, 6.683, 23.686], [7.062, 8.353, 18.105], [8.116, 6.687, 23.635], [4.322, 10.097, 19.565], [6.751, 3.181, 22.16], [8.394, 1.475, 19.641], [1.501, 3.187, 22.161], [1.812, 10.106, 19.936], [7.043, 6.709, 20.067], [8.162, 1.436, 21.679], [9.574, 10.185, 19.843], [8.12, 3.184, 23.637], [3.156, 4.882, 19.523], [4.16, 8.43, 23.258], [9.41, 8.433, 23.263], [8.451, 4.962, 19.619], [6.747, 6.68, 22.16], [9.414, 4.933, 23.264], [2.866, 6.685, 23.628], [4.166, 1.43, 23.26], [9.54, 3.197, 19.988], [0.463, 3.178, 18.503], [6.749, 10.182, 22.16], [0.382, 8.435, 21.873], [4.487, 8.308, 17.906], [6.964, 3.131, 20.076], [10.39, 0.181, 16.316], [2.596, 2.966, 15.243], [9.414, 1.436, 23.264], [3.156, 8.378, 19.523], [0.384, 1.439, 21.873], [2.911, 4.93, 21.675], [1.496, 6.684, 22.157], [8.212, 7.65, 14.006], [4.306, 3.194, 19.719], [0.382, 4.934, 21.871], [1.869, 4.806, 17.91], [1.953, 8.356, 17.818], [1.772, 6.654, 19.924], [0.284, 6.458, 16.239], [3.341, 8.52, 16.02], [4.963, 1.432, 17.973], [4.788, 5.195, 11.795], [1.468, 1.336, 15.45], [7.656, 2.318, 17.81], [9.886, 4.892, 18.188], [9.882, 8.446, 18.063], [8.882, 1.563, 16.325], [3.272, 5.76, 15.627], [6.206, 2.388, 11.998], [6.297, 0.249, 14.734], [4.871, 5.272, 15.987], [8.694, 4.715, 14.956], [9.669, 6.472, 14.572], [6.441, 7.25, 12.163], [1.619, 4.566, 15.761], [7.017, 10.348, 19.772], [7.606, 2.163, 14.688], [0.211, 2.958, 16.34], [7.297, 3.901, 14.34]]}, "run_times": ["melt and quench of 2 cells with the learned potential PET-MAD, 64 runs (168 atoms): 2,061 to 4,903 s each on 4 vCPUs (AMD EPYC, Intel Xeon).", "r²SCAN relaxation, 128 runs (168 atoms): 101 to 600 s each on 16 vCPUs (AMD EPYC, Intel Xeon).", "HSE06 single point, 4 runs (168 atoms): 434 to 776 s each on 16 vCPUs (AMD EPYC, Intel Xeon)."]}